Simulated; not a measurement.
{"formula": "YPd2Si2", "space_group": "I4/mmm", "property": "vacancy", "of": {"defect": "Pd vacancy", "charge": 0}, "method": {"name": "r²SCAN supercell, relaxed in a fixed cell", "program": "dft", "known_error": "In 25 pure metals the vacancy's energy was 0.3 eV from the measured one on average and up to 1.1 eV off; no alloy or metallic compound was checked, and of magnetic compounds only two oxides, whose O vacancies were 0.3 and 0.9 eV too high."}, "notes": ["It is in a supercell of 50 atoms that repeats every 9.3 Å.", "In the compound the chemical potential of Pd is at most its element's, and wherever it is lower, the vacancy costs less by as much."], "values": {"formation_energy_with_its_atom_put_in_its_element_eV": 1.98, "the_same_with_no_atom_moved_eV": 2.07, "element_as": "fcc Pd (space group Fm-3m, ferromagnetic in r²SCAN, unlike the real metal; the moments lower that metal by about 10 meV per Pd atom)", "change_of_net_moment_muB": 0.0}, "structure": {"cell": {"a": 4.137, "c": 9.916}, "sites": [["Y", "2a", 0, 0, 0], ["Pd", "4d", 0, 0.5, 0.25], ["Si", "4e", 0, 0, 0.3828]], "relaxed_in": "r²SCAN", "starting_structure": "a calculated one from the Materials Project"}, "ground_state": {"method": "r²SCAN", "program": "dft", "energy_above_hull_meV_per_atom": 0, "magnetic_order": "none"}, "notes_on_the_results": {"notes": ["Relaxing moves the nearest atoms: 4 Si by 0.08 Å inwards; 4 Pd by under 0.01 Å.", "A learned potential (PET-OMat) gave DFT its first guess, and found no other low minimum by pushing the atoms around this vacancy."]}, "run_times": {"this_property": ["The learned potential PET-OMat, relaxations of a supercell with a vacancy (49 atoms, 1 defect position): 29 s on 16 vCPUs (AMD EPYC).", "r²SCAN relaxation in a fixed cell, 2 runs (3×3×3 k-mesh, 4 steps): 28 s (49 atoms) and 34 s (50 atoms) on 16 vCPUs (AMD EPYC).", "r²SCAN single point, 5 runs: from 34 s (5 atoms, 1,750 k-points) to 5.5 min (49 atoms, 175 k-points) on 16 vCPUs, summing to 8.8 min.", "r²SCAN single point (5 atoms, 270 k-points): 12 s on 4 vCPUs (Intel Xeon).", "Together these used 2.8 vCPU-hours.", "Its runs, timed or not, include those on the perfect crystal, but not any shared ones behind its element's energy."]}}